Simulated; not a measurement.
{"formula": "YRuGa2", "space_group": "Pnma", "property": "optical response and colour of a metal", "method": {"name": "r²SCAN", "program": "dft", "known_error": "In our tests on 21 metals, its reflectance near 633 nm missed the measured one by 4 percentage points in the median, but by 19 to 28 in copper, TiN and AuAl₂, and in an earlier test by 38 in VN."}, "notes": ["The spectrum is that of independent particles, without local fields or spin–orbit coupling. The free electrons' damping isn't calculated, but taken as 0.1 eV. The transitions between bands are smeared by 0.1 eV, and their lifetimes, which would smooth peaks and dips, are left out.", "A reflectance is a flat surface's at normal incidence, and the colour is that of its mirror reflection in daylight. They and ε are means over polarisations. The film is free-standing and has that mean ε, and the sunlight is AM1.5G. The sphere is far smaller than the wavelength, and a value for a range is a mean over photon energy.", "The lowest plasmon is taken as the first energy at which ε₁ rises through zero with an ε₂ under 2, or under 5 if that zero is sharp. The strongest peak of energy loss can lie far higher. Over 8 eV ε₁ often grazes zero, so the plasmon can be many eV wide, and another zero could have counted. Its energy hasn't been tested against measurement."], "values": {"unscreened_plasma_energy_of_free_electrons_eV": 1.88, "least_unscreened_plasma_energy_over_polarisations_eV": 1.23, "polarisation_of_plasmon_and_onset": "along a", "lowest_plasmon_eV": 15.48, "interband_onset_eV": null, "reflectance_percent": {"450 nm": 48, "550 nm": 50, "633 nm": 51, "650 nm": 51}, "permittivity_at_633_nm": {"ε1": 7.7, "ε2": 21}, "interband_ε2": {"0.5 eV": 47, "0.75 eV": 32, "1 eV": 25, "1.25 eV": 19, "1.5 eV": 21, "2 eV": 21, "3 eV": 18, "5 eV": 8.7}, "colour_CIELAB": {"L*": 76, "a*": 0, "b*": 1, "C*": 1}, "sunlight_absorbed_by_an_opaque_piece_percent": 49, "daylight_through_a_10_nm_film_percent": 22, "width_of_hyperbolic_range_eV": 0.0, "absorption_of_a_small_sphere_in_water_um2_per_um3": {"400 to 700 nm": 12, "700 to 1350 nm": 4.3}, "mean_interband_ε2_from_800_to_2500_nm": 27}, "structure": {"cell": {"a": 7.393, "b": 6.787, "c": 5.9}, "sites": [["Y", "4c", 0.0423, 0.25, 0.1076], ["Ru", "4c", 0.3624, 0.25, 0.8436], ["Ga", "8d", 0.1571, 0.0544, 0.5894]], "relaxed_in": "r²SCAN", "starting_structure": "a calculated one from the Alexandria database"}, "ground_state": {"method": "r²SCAN", "program": "dft", "energy_above_hull_meV_per_atom": 5, "magnetic_order": "none"}, "notes_on_the_results": {"notes": ["The free electrons' plasma energy is 1.88 eV (2.7 along a, 1.3 along b and 1.2 along c). The plasmon is given for light polarised along a, where the crystal conducts best. That polarisation's ε₁ first rises through zero at 0.29 eV, but with an ε₂ of 75 that is too damped to count as a plasmon. The lowest zero that is sharp, or has little loss, is the plasmon at 15.48 eV.", "Up to 8 eV, the mean ε₂ of the transitions between bands has local peaks of 48 at 0.5 eV and 24 at 1.7 eV. For light polarised along a, the ε₂ of the transitions between bands is already over 1 at 0.3 eV, the lowest energy that is looked at, so no onset is given. A clear window, in which it stays under 1 just above the plasmon, is looked for only where the plasmon lies under 5 eV.", "At 633 nm, depending on the polarisation, it reflects 52% along a, 50% along b and 50% along c, a contrast of 2 points.", "The absorption of a small sphere of it in water has no strong, clear peak between 0.5 and 5 eV, but rises to 52 μm² per μm³ by 5 eV. The sphere's plasmon needs ε₁ near −3.5 and a small ε₂.", "From 2.90 eV to 5.61 eV, ε₁ is negative for one polarisation and positive for another, and that is the widest of several such stretches. But to count as hyperbolic it has to be larger in size than ε₂ in both, and no such range is 0.05 eV wide. Within that stretch it comes nearest at 3.08 eV, where ε is 1.6 + 16i along a, −4.5 + 18i along b and 4.0 + 16i along c."]}, "run_times": {"this_property": ["r²SCAN single point with independent-particle optics (16 atoms, 192 k-points, 48-point k-mesh for the optics, 235 bands, k·p interpolation between the k-points): 2.5 min on 4 vCPUs (AMD EPYC)."]}}